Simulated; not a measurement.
{"material": "amorphous Sn₄₅In₃₅Zr₁₄Ge₆ oxide", "nominal_atomic_percent": {"Ge": 2.12, "In": 12.39, "O": 64.6, "Sn": 15.93, "Zr": 4.96}, "how_its_cells_were_made": "The learned potential PET-MAD-S 1.6 cooled 6 melts of about 98 atoms (starting temperature 3300 to 3800 K) at 72 to 84 K/ps, with its pressure corrected to DFT's, to 45% of their starting temperature, and then to 300 K in a few ps. VASP, in r²SCAN+rVV10 without spin, then relaxed each glass's atoms and volume at 0 K. Springs kept the hot anions from pairing. So fast a quench leaves more disorder than a real glass has, and the composition may really crystallise or unmix.", "cell": "Number 3 of 6. One cell's values scatter about the glass's.", "atoms_in_the_cell": {"Ge": 2, "In": 12, "O": 62, "Sn": 15, "Zr": 5}, "structure": {"method": "A learned potential's quench, last relaxed in r²SCAN+rVV10 by our DFT code.", "cubic_cell_side_angstrom": 10.719, "positions_angstrom": {"Ge": [[5.08, 2.03, 2.85], [10.41, 6.87, 10.19]], "In": [[2.91, 1.61, 0.65], [8.75, 2.34, 10.1], [3.3, 3.66, 6.73], [0.7, 1.3, 8.37], [7.07, 10.57, 7.53], [5.42, 5.95, 5.05], [1.85, 9.79, 4.66], [7.55, 7.11, 1.38], [9.83, 1.41, 5.52], [8.04, 8.89, 4.25], [8.15, 3.49, 2.76], [1.44, 5.77, 4.73]], "O": [[0.63, 9.46, 2.92], [9.94, 2.42, 3.6], [5.24, 1.31, 4.55], [7.88, 3.89, 4.83], [1.1, 0.95, 4.41], [4.5, 4.08, 8.67], [6.95, 1.28, 10.27], [1.18, 4.42, 2.6], [2.59, 1.76, 7.43], [10.22, 6.18, 3.88], [0.34, 8.04, 8.79], [5.57, 1.54, 7.51], [4.14, 1.12, 9.72], [10.57, 2.67, 6.98], [0.55, 8.23, 0.51], [1.42, 8.15, 5.95], [3.3, 2.35, 2.69], [3.85, 5.94, 0.59], [8.89, 0.07, 1.15], [5.3, 9.51, 8.35], [9.17, 7.9, 5.73], [3.23, 6.04, 5.91], [9.17, 10.65, 4.18], [5.07, 3.2, 0.66], [4.94, 7.94, 5.58], [8.88, 8.27, 2.41], [7.33, 3.59, 9.02], [9.31, 3.34, 1.06], [8.83, 7.74, 10.4], [1.98, 3.76, 5.1], [2.6, 9.43, 8.19], [6.45, 9.65, 3.03], [1.9, 7.06, 2.99], [10.09, 6.02, 1.1], [10.48, 5.54, 6.36], [3.58, 9.3, 3.45], [5.55, 7.77, 1.28], [7.96, 1.55, 6.52], [7.28, 5.87, 6.79], [7.15, 5.11, 1.61], [5.53, 3.7, 3.31], [0.16, 10.59, 6.77], [2.31, 3.55, 0.0], [10.66, 3.14, 9.53], [4.79, 0.65, 1.69], [4.5, 6.15, 3.16], [6.97, 1.77, 2.52], [0.92, 1.71, 1.69], [9.53, 0.62, 9.23], [9.47, 5.65, 9.0], [3.63, 10.09, 6.01], [1.13, 5.76, 10.13], [6.79, 9.85, 5.67], [2.01, 4.7, 7.96], [5.22, 4.04, 5.99], [3.4, 8.71, 0.27], [3.79, 6.99, 8.71], [7.25, 6.73, 4.15], [6.43, 6.57, 9.86], [8.54, 9.18, 8.1], [6.86, 9.43, 10.64], [1.5, 0.36, 10.14]], "Sn": [[5.14, 9.86, 4.61], [10.29, 0.48, 2.63], [3.88, 0.3, 7.87], [6.48, 2.56, 5.7], [1.77, 9.15, 9.95], [5.16, 4.87, 1.71], [3.07, 5.14, 9.64], [10.35, 8.72, 7.02], [1.49, 2.69, 3.51], [0.07, 4.4, 7.93], [6.72, 0.13, 1.38], [7.48, 5.52, 8.66], [8.79, 9.69, 10.07], [5.54, 2.57, 9.51], [0.02, 7.53, 2.44]], "Zr": [[3.39, 7.85, 6.85], [5.16, 8.13, 9.96], [0.47, 4.16, 0.78], [8.71, 5.85, 5.25], [3.66, 7.71, 2.16]]}}, "density": {"method": "The volume that VASP's r²SCAN+rVV10 gave after the learned potential's quench.", "known_error": "It was 4% from the measured density (root mean square) in 45 oxide glasses and dense films.", "g_per_cm3": 6.41}, "thermal_conductivity": {"method": "Calculated by the harmonic theory of Allen and Feldman, in r²SCAN+rVV10 without spin, by our plane-wave PAW DFT code. That relaxed the cell's atoms again at its volume, to 0.003 eV/Å, and found its force constants by perturbation theory, at 500 eV and Γ. They were interpolated to 4×4×4 wavevectors, with the long-ranged forces of the Born charges. A mode's diffusivity sums its couplings to the others by the heat flux, and we gave that sum's delta function a Gaussian's standard deviation of 1.1 meV, which is four spacings of the lower half of the modes. The modes have Bose–Einstein statistics, and the structure is frozen at every temperature. Anharmonicity, the long free paths of sound waves, any electrons' heat and a film's interfaces are left out.", "known_error": "It usually reads low, and it failed its check on films. For about 55 bulk oxide glasses at room temperature, it gave a median 0.8 of the measured value, and 0.65 to 1.1 for eight in ten. About a quarter of those were measured as diffusivities, which we multiplied by our own heat capacities. For 19 oxide and nitride films the median was 0.8 too, but that range was 0.5 to 1.6, and it predicted the changes between one laboratory's films no better than assuming none. In–Zn and In–Ga–Zn oxides read 0.45 to 0.75, and no oxide of Hf or Zr could be checked. Other temperatures are nearly unchecked, and the cold values can be much lower still, as Si₃N₄'s was at 100 K.", "cautions": ["Some of these results are doubtful; see the notes after them."], "at_300_k_w_per_m_k": 0.847, "along_x_y_and_z_at_300_k_w_per_m_k": [0.877, 0.834, 0.831], "by_temperature_w_per_m_k": {"100 K": 0.463, "150 K": 0.615, "200 K": 0.721, "250 K": 0.795, "300 K": 0.847, "400 K": 0.911, "500 K": 0.947, "600 K": 0.967}, "notes_on_the_results": {"cautions": ["In this cell, some interpolated modes away from Γ are imaginary, and are left out."]}}, "dielectric_response": {"method": "Perturbation theory in r²SCAN+rVV10 by our DFT code, on a shifted 2×2×2 mesh, with the ions' part from the harmonic modes at Γ. One soft mode can dominate that part in a cell.", "known_error": "These weren't themselves checked against measurements. In 356 oxide cells both constants were a median 2% above those of a method in VASP, whose static constant erred by about 25% against measured oxides. That one was 1.6 to 1.8 times too high for five of nine films with much La or Zr, and only 0.4 to 0.6 of the four highest measured constants, those of Nb₂O₅, SrTa₂O₆, LaLuO₃ and a bismuth borate.", "electronic_dielectric_constant": 4.31, "static_dielectric_constant": 18.8, "mean_born_charges_e": {"Ge": 3.9, "In": 3.43, "O": -2.18, "Sn": 4.06, "Zr": 5.08}}, "run_times": ["r²SCAN+rVV10 relaxation, perturbation theory with a field and Allen–Feldman sums in our DFT code (96 atoms): 546 s on 16 vCPUs (AMD EPYC)."]}